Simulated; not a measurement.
{"formula": "Na2Mn2Se3", "space_group": "C2/c", "property": "band gap", "method": {"name": "HSE06, without phonons or spin–orbit coupling", "program": "dft", "known_error": "In our tests on eight chalcogenides of divalent manganese, HSE06 missed the measured gap by 0.3 eV on average, and was about 1 eV too narrow in the one oxide."}, "notes": ["Whether the gap is direct is judged in the zone of the magnetic cell, which is twice as large as the crystal's primitive cell and folds its bands.", "Excitations within a partly filled d shell can absorb light far below this gap.", "The remaining notes are on the crystal's structure and ground state.", "A non-collinear magnetic order, of which none was calculated, may be lower.", "r²SCAN can choose the wrong magnetic order, or give one to a crystal that really has none."], "values": {"band_gap_eV": 2.99, "gap_type": "direct", "least_direct_gap_eV": 2.99}, "structure": {"cell": {"a": 15.432, "b": 13.788, "c": 7.181, "beta": 117.39}, "sites": [["Na", "4e", 0, 0.068, 0.25], ["Na", "4e", 0, 0.7819, 0.25], ["Na", "8f", 0.1062, 0.416, 0.6443], ["Mn", "8f", 0.1883, 0.2392, 0.2658], ["Mn", "8f", 0.2124, 0.0782, 0.7935], ["Se", "8f", 0.1099, 0.3842, 0.0486], ["Se", "8f", 0.1322, 0.2193, 0.5466], ["Se", "8f", 0.1499, 0.0757, 0.0703]], "relaxed_in": "r²SCAN", "starting_structure": "a calculated one from the Materials Project"}, "ground_state": {"method": "r²SCAN", "program": "dft", "energy_above_hull_meV_per_atom": 0, "band_gap_eV": 2.38, "magnetic_order": "antiferromagnetic"}, "run_times": {"this_property": ["HSE06 single point (56 atoms, 4 k-points, spin-polarised): 84 s on 32 vCPUs (AMD EPYC)."]}}